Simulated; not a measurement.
{"step": "NH* + O* → OH* + N*", "face": "Rh(211)", "about": "Part of a network of reactions for the thermal atomic layer deposition of Rh on itself. The slab was cut from the crystal at rev-vdW-DF2's lattice (a = 3.811 Å), and is 8.4 Å thick, with its lowest 50% of atoms held. It has (111) terraces three atoms wide, between (100) steps. In rev-vdW-DF2's tests of this slab with Cl, CO and an adatom, a finer k-mesh than the energies' moved an energy of adsorption by up to 0.02 eV (1.3%), a wider cell (where the site was the same) by 0.006 eV (0.4%), and more held layers by 0.03 eV (1.7%), where the percentages are of those energies' mean size. The clean slab has no moment in rev-vdW-DF2, but r²SCAN+rVV10 has a magnetic state that is 2 meV an atom lower, which isn't used.", "method": "Plane-wave PAW DFT in our DFT code. rev-vdW-DF2 made the structures and vibrations, from starts that learned potentials proposed, and r²SCAN+rVV10, optB88-vdW and RPBE are single points on those structures. optB88-vdW is close kin to rev-vdW-DF2, so their agreement shows little, and RPBE has no dispersion, so it binds large fragments too weakly. A star marks what is adsorbed. Each fragment is alone in its cell on a clean face, where a film that grows is crowded and rough. Energies are electronic, with no zero-point energy unless they say so. The slab is Rh72, with its lowest 36 atoms held, in a cell of 1.07 nm² by 25 Å, with a dipole correction. Its k-mesh is 2×2 shifted for structures and 3×3 for energies, which are extrapolated from a Gaussian smearing of 0.2 eV. Each energy had a search for lower electronic states. rev-vdW-DF2's also tested for a magnet, and the other methods have spin only where it found one. Wavenumbers are with the slab held still, so by the reduced mass the stretch of a bond to one of its atoms is too low, by up to about half where that atom is much the lighter. Reactants and products are each at their lowest found, and apart, from runs that aren't among those timed here. Atoms count as bonded within 1.22 times the sum of their covalent radii plus 0.1 Å, and hollows of different stacking aren't told apart.", "search": "The learned potential PET-MAD began 18 scans and 40 guesses with the bonds half made, and refined the lowest, which it also tried at 24 other places. Another learned potential climbed from 32 copies of the lowest tops. DFT tried 2 of the lowest paths, and a lower one may exist. Moves between sites and conformers are taken to be faster than the step. One calculator jumped between all these structures, which is the likely cause of any warning on its trajectory's energy.", "known_errors": ["Against 15 barriers of small molecules on Ru, Rh, Ir and NiAl, derived from measurements (three are those of functionals that match molecular beams, one of them RPBE), the mean absolute error was 0.41 eV (46% of the mean size) in rev-vdW-DF2, 0.50 (55%) in r²SCAN+rVV10, 0.35 (39%) in optB88-vdW and 0.16 (18%) in RPBE. On average rev-vdW-DF2 put the 7 from the gas 0.56 eV (77%) too low, the 5 splittings on the surface 0.29 eV (31%) too low and the 3 recombinations 0.28 eV (22%) too high. In rev-vdW-DF2, 29 differences between them of over 0.2 eV (0.87 on average) were 58% off, and 86% had the right sign. So rev-vdW-DF2 missed our pass mark (0.2 eV and 25%, with differences under 50% off and 85% right in sign). RPBE met it. Trends between faces are barely tested. No measured case had a halogen, a precursor or a large ligand, or was on Mo or a silicide.", "A random 162 steps were searched again on PET-MAD alone, about three times as hard and from another seed. In rev-vdW-DF2 its top was over 0.1 eV lower (about 14% of a typical barrier) in 24, and that much higher in 11. Only 10 of the lower ones were converged saddles that lead to the products, and those were at most 0.5 eV lower.", "As a test of the program alone, VASP made r²SCAN+rVV10 single points on the same structures for 1099 steps of smaller fragments without spin. Its barriers differed from our DFT code's by a mean 0.004 eV (0.6% of their mean size), and by at most 0.03."], "outcome": "The top is a saddle that was converged on DFT's forces, with a negative curvature along its mode. DFT relaxations from its two sides gave the structures before and after it. Those could stop at 0.05 eV/Å, so either may be a shelf and no true minimum.", "top_above_the_reactants_eV": {"rev-vdW-DF2": 0.54, "r²SCAN+rVV10": 0.45, "optB88-vdW": 0.59, "RPBE": 0.73, "range": "0.28 eV, 48% of their mean size (0.14 eV without RPBE)"}, "reaction_energy_eV": {"rev-vdW-DF2": -0.24, "r²SCAN+rVV10": -0.35, "optB88-vdW": -0.23, "RPBE": -0.24, "range": "0.12 eV, 45% of their mean size (0.12 eV without RPBE)", "signs": "agree"}, "rates": {"about": "By transition-state theory, at kT/h over the highest in free energy of the top and the two sides, with no tunnelling, diffusion or count of equivalent paths. Where two fragments meet, a constant is per site, and is to be multiplied by both coverages. The adsorbate's atoms vibrate harmonically on a rigid slab, with imaginary modes and those under 50 cm⁻¹ raised to that, which understates the entropy of what is loosely bound.", "°C": [200, 300, 400], "forward": {"rev-vdW-DF2_zero_point_change_to_the_top_eV": -0.11, "rev-vdW-DF2_prefactor_over_the_top_at_300_°C_per_s": "3.8e+12", "log10_rate_constant_per_s": {"rev-vdW-DF2": [8.0, 8.8, 9.4], "r²SCAN+rVV10": [8.9, 9.6, 10.0], "optB88-vdW": [7.4, 8.3, 9.0], "RPBE": [5.9, 7.1, 7.9], "range": [3.0, 2.5, 2.1], "range_without_RPBE": [1.5, 1.3, 1.0]}}, "backward": {"rev-vdW-DF2_zero_point_change_to_the_top_eV": -0.12, "rev-vdW-DF2_prefactor_over_the_top_at_300_°C_per_s": "2.2e+12", "log10_rate_constant_per_s": {"rev-vdW-DF2": [5.3, 6.5, 7.4], "r²SCAN+rVV10": [5.0, 6.2, 7.2], "optB88-vdW": [4.8, 6.1, 7.0], "RPBE": [3.1, 4.7, 5.9], "range": [2.2, 1.8, 1.5], "range_without_RPBE": [0.5, 0.4, 0.4]}}}, "in_rev-vdW-DF2": {"apart": {"NH*": "N to 3 Rh", "O*": "O to 2 Rh", "N*": "N to 3 Rh", "OH*": "O to 2 Rh"}, "along_the_path": {"before": {"eV_against_the_top_on_the_structures_mesh": -0.32, "parting_N1–H2_Å": 1.03, "forming_H2–O3_Å": 2.15, "bonded": "N to 3 Rh; O to 2 Rh"}, "top": {"eV_against_the_top_on_the_structures_mesh": 0.0, "parting_N1–H2_Å": 1.25, "forming_H2–O3_Å": 1.24, "bonded": "N to 3 Rh; O to 2 Rh"}, "after": {"eV_against_the_top_on_the_structures_mesh": -0.22, "parting_N1–H2_Å": 2.08, "forming_H2–O3_Å": 0.99, "bonded": "N to 3 Rh; O to 2 Rh"}}, "at_the_top": {"bonds_to_the_slab_Å": {"N1–Rh(s)": [1.9, 1.97, 1.97], "O3–Rh(s)": [1.98, 1.98]}, "own_bonds_Å": {"N1–H2": 1.25, "H2–O3": 1.24}, "bader_charge_e": -1.14, "bader_charges_e": {"N1": -0.83, "H2": 0.54, "O3": -0.85}, "work_function_eV": {"clean": 5.15, "with_it": 5.33}, "d_band_centre_of_the_bonded_atoms_when_clean_eV": -1.76, "largest_move_of_a_slab_atom_Å": 0.14, "wavenumbers_cm-1": "1209i 338 364 406 477 502 739 1160 1383", "structure_Å": "N1 0.00 0.00 0.05; H2 -0.55 -0.68 0.94; O3 -1.31 -1.60 1.27; Rh(s) -1.37 0.49 -1.29; Rh(s) 0.75 -1.24 -1.29; Rh(s) 1.13 1.39 -0.60; Rh(s) -0.67 -3.05 0.09; Rh(s) -2.85 -1.26 0.09"}}, "run_times": ["a search for a fragment's poses with the learned potential PET-MAD (74 atoms): 87 s on 16 vCPUs (AMD EPYC).", "a search for a step's saddles with the learned potential PET-MAD (75 atoms): 478 s on 16 vCPUs (AMD EPYC).", "rev-vdW-DF2 search for a saddle and its ends in our DFT code, with the learned potential PET-MAD choosing the steps (75 atoms): 555 s on 16 vCPUs (AMD EPYC).", "rev-vdW-DF2 relaxation of a slab in our DFT code (72 atoms): 34 s on 16 vCPUs (AMD EPYC).", "rev-vdW-DF2 single point on a slab in our DFT code, with a search for lower electronic states, 3 runs (72 to 75 atoms): 25 to 381 s each on 16 vCPUs (AMD EPYC).", "r²SCAN+rVV10 single point on a slab in our DFT code, with a search for lower electronic states, 2 runs (72 to 75 atoms): 122 to 143 s each on 16 vCPUs (AMD EPYC).", "optB88-vdW single point on a slab in our DFT code, with a search for lower electronic states, 2 runs (72 to 75 atoms): 38 to 98 s each on 16 vCPUs (AMD EPYC).", "RPBE single point on a slab in our DFT code, with a search for lower electronic states, 2 runs (72 to 75 atoms): 29 to 38 s each on 16 vCPUs (AMD EPYC).", "searches for saddles and their ends with a learned potential, and not DFT (75 atoms): 37 s on one shared H100.", "rev-vdW-DF2 force constants of an adsorbate by finite differences in our DFT code (75 atoms): 264 s on 16 vCPUs (AMD EPYC)."]}